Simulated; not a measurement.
{"formula": "CdSnAs2", "space_group": "I-42d", "property": "sound speeds, the Debye temperature, and rough estimates of the thermal conductivity", "method": {"name": "Christoffel's equation for sound, starting from the crystal as relaxed in PBE+D3", "program": "dft", "run_in": "PBE+D3", "by_quantity": ["Debye temperature, longitudinal speed of sound, transverse speed of sound: PBE+D3, from the elastic constants"], "in_general": "The elastic constants, from strained cells in the ground state's own method, give the speeds and the Debye temperature. Cahill's model gives the conductivity of a glass, and Slack's formula a rough one for the crystal, with no scattering calculated and the anharmonicity guessed from Poisson's ratio. In our test on 51 measured crystals, with r²SCAN's elastic constants, Slack's was typically off by a factor of 2.6, either way. The ground state's own program gives the stresses. Our own scripts fit the elastic constants to them, and apply the published formulas."}, "values": {"longitudinal_sound_speed_of_a_polycrystal_in_km/s": 3.86, "shear_sound_speed_of_a_polycrystal_in_km/s": 2.02, "Debye_mean_of_the_sound_speeds_in_km/s": 2.24, "highest_sound_speed_in_any_direction_in_km/s": 4.12, "lowest_sound_speed_in_any_direction_in_km/s": 1.58, "acoustic_impedance_of_a_polycrystal_in_MRayl": 21.6, "Debye_temperature_from_the_elastic_constants_in_K": 219, "least_lattice_thermal_conductivity_at_300_K_by_Cahill's_model_in_W/(m_K)": 0.46, "lattice_thermal_conductivity_at_300_K_by_Slack's_formula_in_W/(m_K)": 2.3}, "structure": {"cell": {"a": 6.133, "c": 12.011}, "sites": [["Cd", "4a", 0, 0, 0], ["Sn", "4b", 0, 0, 0.5], ["As", "8d", 0.252, 0.25, 0.125]], "relaxed_in": "PBE+D3", "starting_structure": "a calculated one from the Materials Project"}, "notes_on_the_results": {"notes": ["Sound, from the elastic constants by the DFT code's PBE+D3: in a polycrystal 3.86 km/s lengthwise and 2.02 in shear, from a bulk modulus of 53.0 GPa, a shear modulus of 22.8 GPa and a density of 5.60 g/cm³. Its acoustic impedance is 21.6 MRayl.", "The three waves' speeds in km/s are 3.60, 2.38 and 2.35 along a; 3.55, 2.38 and 2.38 along c. Over all directions they range from 1.58 to 4.12.", "Debye temperature: 219 K, from a mean speed of 2.24 km/s, which is over the single crystal's directions and weights the slowest waves most.", "Cahill's model gives 0.46 W/(m K) at 300 K for the conductivity that its lattice would have as a glass, which is roughly the least that it could have.", "Slack's formula gives 2.3 W/(m K) at 300 K, for 8 atoms in the primitive cell and a Grüneisen parameter of 1.85, which is only guessed from Poisson's ratio, 0.31. No scattering of phonons was calculated."]}, "run_times": {"this_calculation": ["PBE+D3 relaxation in a fixed cell for the elastic constants, 4 runs (8 atoms, 11×11×11 k-mesh): from 49 s (5 steps) to 2.1 min (6 steps) on 16 vCPUs, summing to 6.0 min."]}}